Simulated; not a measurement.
{"material": "A monolayer of AlGaTe₃ (Te–Al–Te–Ga–Te from the bottom), of α-In₂Se₃'s type", "method": "Plane-wave PAW DFT in VASP, with static nuclei and a dipole correction, for a free-standing layer. It's relaxed in r²SCAN+rVV10 at 600 eV and 9×9 k-points, and everything is relaxed again in each of r²SCAN, PBEsol and LDA. In r²SCAN+rVV10, r²SCAN, PBEsol and LDA, in which some of its forms have small gaps, the energies of its path and forms are instead from single points on those structures, with 18×18 k-points. The search's forms have no such points. The polar form's lattice is relaxed. HSE06 gives single points on the r²SCAN+rVV10 structures, at 350 eV and 6×6 k-points. Levels are generalised Kohn–Sham ones, on the mesh and the lines of symmetry, or for HSE06 on its mesh and at the main method's edges and valleys. Spin–orbit coupling is left out unless it's named, and starts with spin were tried in r²SCAN+rVV10. The layer's type of structure is assumed, and it may never have been made in that form. The polar form is tested by shaking it and relaxing it again without symmetry, in one cell. A reversal is the same in every cell, on the polar form's lattice. Its path is a climbing-image elastic band without symmetry, by way of the lowest of several forms that lie midway between the polarities. Any other of those that lies under that band's top gets a band too, and the lowest top, to within 1%, is the barrier. It's tested for a lower way beside it, by its curvatures or, if it's a midway form, by a shake. HSE06's barrier is only the highest of its energies at the summits and wells of r²SCAN+rVV10's path, and not its own saddle's. Real layers switch by nuclei and moving walls, so the barrier gives no coercive field or Curie temperature. Where a gap is closed, or so small that the smearing lets charge cross it, those k-points are too few. So unless a doubt says otherwise, the levels there, and any step and moved electrons, are from single points with 30×30 k-points and a smearing of 0.01 eV. Those points aren't used for the structures, energies or paths. The FFT grids are set by hand, so that compared runs share them, and VASP warns wherever one is under its accurate size.", "definitions": "The cell is hexagonal, with 5 atoms. In the polar form the planes are stacked as AbBcA from the bottom, so that the lower metal is fourfold and the upper one sixfold, and reversal swaps those. The polar shift is the middle anion's height over the metals' mean. A metal counts as sixfold if its second distance to that anion is under 1.38 times its first, unless both metals' are over 1.3 times and they have slid over 0.3 of the lattice constant from the stacking AbCaB. The potential's step is the electrostatic potential in the vacuum above less that below, and so is positive where the dipole points up. An electron's vacuum level is that much higher below than above. The polarisation is the dipole per area, which is ε₀ times the step.", "known_errors": ["Against measurements, r²SCAN+rVV10's mean absolute error, as a share of their mean, is 0.4% for lattice constants (16 values; 8% in changes between like cases, with 15 of 16 the right way; mark met); 21% for polar displacements in the types of NbOI₂ and CuInP₂S₆ (8 values, mostly too low; 33% in changes between like cases, with 5 of 5 the right way; mark missed); 5% for the metals' pairing in NbOI₂'s type (3 values, mostly too high; 16% in changes between like cases, with 3 of 3 the right way; mark met); and it's right on whether one cell is polar, antipolar or centred for 17 of 17 compounds (mark met). The marks are our own, and were set beforehand. Nearly all those measurements are of bulk crystals, and some at room temperature. They don't include the lattices of SnS, SnSe, GeS or GeSe, on which the methods differ far more.", "Polarisations and barriers weren't checked against measurements. In an early sample of these monolayers, r²SCAN+rVV10's barriers differ from the RPA's by 4.6% (4 cases, mostly above, and 8% at worst). A barrier depends steeply on the lattice. Repeats with other shakes and four times the search found no lower form, and moved the relaxed barriers by up to 0.2 meV a cell in SnS, GeSe and In₂Se₃, and 2.5 meV (0.9%) in CuInP₂S₆.", "In an early sample, Quantum ESPRESSO differs from VASP by 0.1% (2 cases, mostly below, and 0.8% at worst) in the polarisation, and 3.0% (2 cases, and 47% at worst) in the barrier. Each such percentage is the sum of the differences' sizes over the sum of the values'. A later case can differ by more than the sample's worst.", "Band edges and gaps weren't checked against measurements. These methods' gaps, HSE06's included, are usually under a free layer's quasiparticle gap."], "doubts": ["Some of these results are doubtful; see the notes after them."], "verdict": {"r²SCAN+rVV10": "The polar form is unstable. When shaken it falls by 359.4 meV a cell, to a form whose shift is 0.45 Å in size. So no barrier is given.", "r²SCAN": "The polar form is unstable. When shaken it falls by 361.9 meV a cell, to a form whose shift is 0.45 Å in size. So no barrier is given.", "PBEsol": "The polar form is unstable. When shaken it falls by 402.2 meV a cell, to a form whose shift is 0.46 Å in size. So no barrier is given.", "LDA": "The polar form is unstable. When shaken it falls by 404.2 meV a cell, to a form whose shift is 0.45 Å in size. So no barrier is given.", "methods_agree_on_whether_it_has_a_stable_polar_form": "yes", "lower_forms": "Another form, listed below or met on the path of reversal, lies under it by at least 361 meV a cell in r²SCAN+rVV10, 363 meV a cell in r²SCAN, 403 meV a cell in PBEsol and 405 meV a cell in LDA."}, "form_relaxed_from_a_polar_start": {"r²SCAN+rVV10": {"lattice_A": [4.097], "thickness_A": 6.9, "polar_shift_A": 0.396}, "r²SCAN": {"lattice_A": [4.118], "thickness_A": 6.89, "polar_shift_A": 0.395}, "PBEsol": {"lattice_A": [4.075], "thickness_A": 6.9, "polar_shift_A": 0.415}, "LDA": {"lattice_A": [4.042], "thickness_A": 6.87, "polar_shift_A": 0.413}, "r²SCAN+rVV10_bonds_A": ["Al: 1 Te at 2.54, 3 Te at 2.67", "Ga: 3 Te at 2.73, 3 Te at 2.94"], "polarisation_pC_per_m": {"r²SCAN+rVV10": -8.69, "r²SCAN": -8.52, "PBEsol": -7.94, "LDA": -8.02, "HSE06": -8.75}, "potential's_step_V": {"r²SCAN+rVV10": -0.981, "r²SCAN": -0.963, "PBEsol": -0.897, "LDA": -0.906, "HSE06": -0.988}, "gap_eV": {"r²SCAN+rVV10": 0.385, "r²SCAN": 0.422, "PBEsol": 0.12, "PBEsol with spin–orbit coupling": 0.081, "LDA": 0.06, "HSE06": 0.711}, "valence_and_conduction_edges_against_the_vacuum_above_eV": {"r²SCAN+rVV10": [-5.414, -5.029], "r²SCAN": [-5.422, -5.0], "PBEsol": [-5.13, -5.01], "PBEsol with spin–orbit coupling": [-5.037, -4.956], "LDA": [-5.273, -5.214], "HSE06": [-5.576, -4.864]}, "their_places": {"r²SCAN+rVV10": ["0.30 of the way from Γ to M", "M"], "PBEsol with spin–orbit coupling": ["Γ", "0.96 of the way from Γ to M"], "HSE06": ["0.30 of the way from Γ to M", "M"]}}, "reversed_form_on_the_same_lattice": {"energy_meV_per_cell": {"r²SCAN+rVV10": -359.4, "r²SCAN": -361.9, "PBEsol": -402.2, "LDA": -404.2, "HSE06": -391.9}, "potential's_step_V": {"r²SCAN+rVV10": 1.267, "r²SCAN": 1.253, "PBEsol": 1.148, "LDA": 1.172, "HSE06": 1.314}, "r²SCAN+rVV10_bonds_A": ["Al: 3 Te at 2.73, 3 Te at 2.89", "Ga: 1 Te at 2.55, 3 Te at 2.67"], "gap_eV": {"r²SCAN+rVV10": 0.942, "r²SCAN": 0.976, "PBEsol": 0.651, "PBEsol with spin–orbit coupling": 0.613, "LDA": 0.607, "HSE06": 1.288}, "valence_and_conduction_edges_against_the_vacuum_above_eV": {"r²SCAN+rVV10": [-4.567, -3.625], "r²SCAN": [-4.598, -3.622], "PBEsol": [-4.371, -3.72], "PBEsol with spin–orbit coupling": [-4.344, -3.731], "LDA": [-4.494, -3.886], "HSE06": [-4.718, -3.43]}, "their_places": {"r²SCAN+rVV10": ["0.30 of the way from Γ to M", "M"], "PBEsol with spin–orbit coupling": ["0.26 of the way from Γ to M", "0.96 of the way from Γ to M"], "HSE06": ["0.30 of the way from Γ to M", "M"]}}, "other_forms'_energies_on_that_lattice_meV_per_cell": {"with sixfold metals and the middle anion centred (AbCaB)": {"r²SCAN+rVV10": 217.65, "r²SCAN": 278.85, "PBEsol": 22.16, "LDA": 4.91, "HSE06": 274.87}, "with sixfold metals and the middle anion off-centre": {"r²SCAN+rVV10": 1.56, "PBEsol": -106.67, "LDA": -115.2}, "polar, but stacked as AbBaC": {"r²SCAN+rVV10": -1.43, "r²SCAN": -2.61, "PBEsol": 2.69, "LDA": 2.37}, "with one fourfold metal, as in the polar form, but sheared": {"r²SCAN": -12.91}}, "other_forms'_energies_on_their_own_lattices_meV_per_cell": {"with sixfold metals and the middle anion centred (AbCaB)": {"r²SCAN+rVV10": 140.79, "r²SCAN": 201.35, "PBEsol": -67.74, "LDA": -84.21}, "with one fourfold metal, as in the reversed form, but sheared": {"r²SCAN+rVV10": -245.23, "r²SCAN": -256.4, "PBEsol": -256.29, "LDA": -255.73}, "with sixfold metals and the middle anion off-centre": {"r²SCAN+rVV10": -24.87, "r²SCAN": 10.98, "PBEsol": -145.83, "LDA": -153.41}, "polar, but stacked as AbBaC": {"r²SCAN+rVV10": -1.68, "r²SCAN": -2.85, "PBEsol": 2.5, "LDA": 2.32}, "with the polarity reversed": {"r²SCAN+rVV10": -360.73, "r²SCAN": -363.45, "PBEsol": -402.98, "LDA": -404.76}}, "other_forms_in_larger_cells": {"search": "The learned potential PET-MAD relaxed 96 shaken starts in cells of 1×1, 2×1, 1×2, 3×1 and 2×2, on the polar form's lattice. r²SCAN+rVV10 then roughly relaxed its lowest other forms, which can lead back to one that is listed above.", "r²SCAN+rVV10": [{"cell": "2×2", "energy_over_the_polar_form_meV_per_cell": -346.0, "space_group_within_0.1_A": "P3m1", "size_of_its_step_V": 1.26, "thickness_A": 6.82}, {"cell": "1×1", "energy_over_the_polar_form_meV_per_cell": -282.0, "space_group_within_0.1_A": "Cm", "size_of_its_step_V": 0.57, "thickness_A": 6.86}]}, "r²SCAN+rVV10_structure_relaxed_from_a_polar_start": {"cell_A": [[3.5482, -2.0485, 0.0], [3.5482, 2.0485, 0.0], [0.0, 0.0, 21.0]], "fractional_positions": {"Te": "0.0000 0.0000 0.3358; 0.3333 0.3333 0.5158; 0.0000 0.0000 0.6642", "Al": "0.3333 0.3333 0.3949", "Ga": "0.6667 0.6667 0.5989"}}, "notes_on_the_results": {"doubts": ["In PBEsol, PBEsol with spin–orbit coupling and LDA the gap of the relaxed form is under 0.15 eV, or closed (bands that overlap can show as a negative gap, or as a small positive one). So small a gap is rough, since the k-mesh and the smearing can move it by a few hundredths of an eV or more.", "In r²SCAN+rVV10, r²SCAN, PBEsol and LDA the gap closes with no polar shift or at the top, so those energies depend more on the k-mesh."]}, "run_times": ["r²SCAN+rVV10 relaxation in VASP, 10 runs (5 atoms): 418 to 2,265 s each on 8 vCPUs (AMD EPYC, Intel Xeon).", "r²SCAN+rVV10 single point and bands in VASP, 2 runs (5 atoms): 153 to 229 s each on 16 vCPUs (AMD EPYC).", "r²SCAN+rVV10 relaxation in VASP, 11 runs (5 to 20 atoms): 541 to 1,906 s each on 32 vCPUs (AMD EPYC, Intel Xeon).", "r²SCAN+rVV10 relaxation in VASP, 3 runs (5 atoms): 338 to 1,428 s each on 16 vCPUs (AMD EPYC, Intel Xeon).", "r²SCAN+rVV10 single points in VASP, 8 runs (5 atoms): 131 to 352 s each on 16 vCPUs (AMD EPYC, Intel Xeon).", "r²SCAN+rVV10 single points in VASP, 9 runs (5 to 20 atoms): 125 to 480 s each on 32 vCPUs (AMD EPYC, Intel Xeon).", "r²SCAN relaxation in VASP, 8 runs (5 atoms): 189 to 645 s each on 8 vCPUs (AMD EPYC, Intel Xeon).", "r²SCAN single point and bands in VASP, 2 runs (5 atoms): 106 to 157 s each on 16 vCPUs (AMD EPYC).", "r²SCAN relaxation in VASP, 7 runs (5 atoms): 218 to 1,810 s each on 32 vCPUs (AMD EPYC).", "r²SCAN relaxation in VASP, 2 runs (5 atoms): 997 to 1,654 s each on 16 vCPUs (AMD EPYC, Intel Xeon).", "r²SCAN single points in VASP, 8 runs (5 atoms): 77 to 137 s each on 16 vCPUs (AMD EPYC, Intel Xeon).", "r²SCAN single points in VASP, 8 runs (5 atoms): 134 to 299 s each on 32 vCPUs (AMD EPYC, Intel Xeon).", "PBEsol relaxation in VASP, 10 runs (5 atoms): 67 to 628 s each on 8 vCPUs (AMD EPYC, Intel Xeon).", "PBEsol single point and bands in VASP, 2 runs (5 atoms): 83 to 91 s each on 8 vCPUs (AMD EPYC, Intel Xeon).", "PBEsol single point and bands with spin–orbit coupling in VASP, 2 runs (5 atoms): 172 to 224 s each on 32 vCPUs (AMD EPYC).", "PBEsol relaxation in VASP, 7 runs (5 atoms): 235 to 1,853 s each on 16 vCPUs (AMD EPYC, Intel Xeon).", "PBEsol single points in VASP, 10 runs (5 atoms): 38 to 313 s each on 16 vCPUs (AMD EPYC, Intel Xeon).", "PBEsol single points in VASP, 6 runs (5 atoms): 62 to 129 s each on 32 vCPUs (AMD EPYC, Intel Xeon).", "LDA relaxation in VASP, 10 runs (5 atoms): 52 to 636 s each on 8 vCPUs (AMD EPYC, Intel Xeon).", "LDA single point and bands in VASP, 2 runs (5 atoms): 82 to 101 s each on 8 vCPUs (AMD EPYC).", "LDA single point and bands in VASP (5 atoms): 161 s on 32 vCPUs (Intel Xeon).", "LDA relaxation in VASP, 6 runs (5 atoms): 301 to 1,232 s each on 16 vCPUs (AMD EPYC, Intel Xeon).", "LDA single points in VASP, 10 runs (5 atoms): 33 to 313 s each on 16 vCPUs (AMD EPYC, Intel Xeon).", "LDA single points in VASP, 6 runs (5 atoms): 62 to 123 s each on 32 vCPUs (AMD EPYC, Intel Xeon).", "HSE06 single point in VASP, 3 runs (5 atoms): 167 to 262 s each on 32 vCPUs (AMD EPYC).", "r²SCAN+rVV10 single points with spin in VASP (5 atoms): 759 s on 8 vCPUs (Intel Xeon).", "a search for other forms with the learned potential PET-MAD (20 atoms): 171 s on 16 vCPUs (AMD EPYC).", "r²SCAN+rVV10 single points in VASP (5 atoms): 144 s on 8 vCPUs (AMD EPYC)."]}